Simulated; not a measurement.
{"formula": "C12H8BrCuN2", "space_group": "P-1", "property": "refractive index and optical absorption", "method": {"name": "r²SCAN+rVV10 by independent particles, moved to HSE06's gap, without excitons, local fields, phonons or spin–orbit coupling", "program": "dft", "known_error": "In our tests on 54 crystals with direct gaps over 1.2 eV, it missed the refractive index measured below the gap by 3% on average, while Abbe numbers were about a quarter too high, and absorption near the edge was often only half the measured."}, "notes": ["Local fields would lower the index and the absorption most for light polarised perpendicular to its chains.", "The onsets share the error of HSE06's gap. In our tests on 80 compounds of Cu or Ag, HSE06 missed the measured gap by 0.35 eV on average, and was usually too narrow.", "The remaining notes are on the crystal's structure and ground state.", "r²SCAN+rVV10 puts Cu's and Ag's filled d levels too high, so such a compound's gap is typically 0.6 to 1.1 eV too narrow, and can close."], "structure": {"cell": {"a": 7.119, "b": 8.788, "c": 9.349, "alpha": 83.82, "beta": 82.63, "gamma": 71.26}, "sites": [["N", "2i", 0.1564, 0.3456, 0.2699], ["N", "2i", 0.3148, 0.1987, 0.9267], ["H", "2i", 0.0716, 0.7546, 0.6975], ["H", "2i", 0.129, 0.0572, 0.9633], ["H", "2i", 0.1581, 0.3128, 0.6864], ["H", "2i", 0.3055, 0.8745, 0.7703], ["H", "2i", 0.3866, 0.4432, 0.2574], ["H", "2i", 0.4053, 0.0697, 0.3848], ["H", "2i", 0.4004, 0.4214, 0.5252], ["H", "2i", 0.4786, 0.6788, 0.121], ["Cu", "2i", 0.1529, 0.356, 0.0611], ["C", "2i", 0.0278, 0.2654, 0.5067], ["C", "2i", 0.032, 0.2815, 0.356], ["C", "2i", 0.1177, 0.7935, 0.4101], ["C", "2i", 0.162, 0.3182, 0.5699], ["C", "2i", 0.2521, 0.8348, 0.3421], ["C", "2i", 0.2591, 0.0733, 0.8978], ["C", "2i", 0.2873, 0.3934, 0.3314], ["C", "2i", 0.294, 0.3805, 0.4798], ["C", "2i", 0.3571, 0.9735, 0.7884], ["C", "2i", 0.4156, 0.8727, 0.262], ["C", "2i", 0.4772, 0.2221, 0.8506], ["C", "2i", 0.481, 0.9979, 0.2951], ["Br", "2i", 0.2043, 0.6211, 0.9665]], "relaxed_in": "r²SCAN+rVV10", "starting_structure": "a measured one from the Crystallography Open Database"}, "values": {"refractive_index_at_long_wavelengths": 1.96, "electronic_permittivity": 3.84, "refractive_index_at_589_nm": 2.13, "refractive_index_at_589_nm_by_polarisation": {"at 55° from b": 1.76, "at 38° from b": 2.11, "at 47° from c": 2.45}, "birefringence_at_long_wavelengths": 0.563, "birefringence_at_589_nm": 0.692, "abbe_number": null, "onset_of_direct_absorption_at_1_per_μm_eV": 2.22, "onset_above_band_gap_eV": 0.03, "onset_of_direct_absorption_at_10_per_μm_eV": 2.71, "direct_absorption_at_589_nm_per_μm": 0, "efficiency_of_an_ideal_solar_cell_0.5_μm_thick_by_direct_absorption_percent": 15.9}, "ground_state": {"method": "r²SCAN+rVV10", "program": "dft", "energy_above_hull_meV_per_atom": 307, "magnetic_order": "none"}, "notes_on_the_results": {"notes": ["Every transition is moved up by 1.05 eV, which makes the least direct gap 2.20 eV, as in HSE06. That is also its band gap, to within 0.02 eV.", "The transition across r²SCAN+rVV10's least direct gap, at Γ, is weak: its Kane energy 2|p|²/m is 0.03 eV, as a mean over polarisations. The first transition at that point whose mean Kane energy is 1 eV or more lies 2.22 eV higher.", "Some polarisation reaches 1 per μm at 2.20 eV, and at 2.66 eV all of them do, a spread of 0.45 eV. The first polarisation lies at 30° from c and the last at 17° from a, 87° apart.", "Up to 9 eV, the mean ε₂, smoothed, has 6 peaks, of which the lowest in energy and the most prominent are 1.2 at 2.8 eV, 2.6 at 3.3 eV, 7.5 at 4.5 eV and 3.1 at 6.8 eV.", "The mean index rises by 0.2201 from 656 to 486 nm, for an Abbe number of 5.1, which doesn't count, since the crystal absorbs at or near those wavelengths.", "Sunlight (AM1.5G) offers 10.7 mA/cm² above the band gap of 2.20 eV, of which a film 500 nm thick on a mirror, with no reflection at its front, absorbs 9.1. With only the radiative loss of a perfect absorber with that gap, a film's efficiency would be 15.9%.", "The remaining notes are on the crystal's structure and ground state.", "Its volume ends 5% smaller than in the measured structure from which it began. The calculation leaves out thermal and zero-point expansion."]}, "run_times": {"this_property": ["HSE06 single point with band energies (48 atoms, 24 k-points, bands at 4 k-points): 49 s on 32 vCPUs (AMD EPYC).", "r²SCAN+rVV10 single point with independent-particle optics, 2 runs (48 atoms, 36 k-points): 31 s (1 k-point for the optics, 59 empty bands) and 6.0 min (126 empty bands) on 16 vCPUs (AMD EPYC).", "Together these used 2.2 vCPU-hours."]}}